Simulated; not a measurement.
{"series": "Cl in place of an atom near conductors' faces", "what_changes": "the face and the site", "about": "These values are gathered from the members' own records, and the series may have further members that aren't given here. A pair of members is compared in the methods that have both. The methods disagree on it if two put it in opposite orders, each by more than any stated margin, and it's otherwise too close to tell if one is within that margin. Signs are counted likewise. A percentage is null where the mean size is within the margin. Agreement between methods doesn't show that they're right.", "quantities": [{"quantity": "the formation energy at the inner site, in eV", "methods_and_checks": ["Plane-wave PAW DFT in VASP 6.6.1, with its usual datasets at 450 eV. rev-vdW-DF2 made the structures, from the proposals of the learned potential PET-MAD. RPBE, BEEF-vdW and r²SCAN+rVV10 are single points on those, with all lengths scaled to each one's own lattice. The face is an ideal one, in a small cell with no other defect, and energies are electronic unless they say otherwise. The outer site is that element's outermost, and the inner one the deepest that was calculated on the same sublattice, each with its depth under the face's outermost atoms. B, C, N, O, P, S, the halogens, Ga, As, In and Sb are counted from their hydrides less H2, H from H2, Mn from its free atom, and the rest from their solids. Our check against measurements, mostly quoted ones, had only lone atoms in pure metals, with no halogen and only two on a lattice site. It added the interstitials' zero-point energies. For the deepest H's energy against the enthalpy of solution in the bulk, in 14 cases (H), rev-vdW-DF2 was off by a mean 0.11 eV (24% of their mean size), and by 21% in the changes between them, which met our mark. The first figure is 42% in RPBE, 52% in BEEF-vdW and 23% in r²SCAN+rVV10. For the face's state against the deepest, beside the enthalpy of segregation, in 15 cases (C, S, Si and H), rev-vdW-DF2 was off by a mean 0.29 eV (23% of their mean size), and by 56% in the changes between them, which missed our mark. The first figure is 25% in RPBE, 25% in BEEF-vdW and 30% in r²SCAN+rVV10. Those on a lattice site were off by 0.70 eV (50%) and 0.75 eV (79%), against measurements that we had marked beforehand as weak."], "members": [{"member": "Al at 0.0 and 4.1 Å in CoAl(110)", "note": "At 0.0 Å the guest lies 1.9 Å off the site, beside or over the vacancy, rather than in it.", "rev-vdW-DF2": 5.29, "RPBE": 5.9, "BEEF-vdW": 5.74, "r²SCAN+rVV10": 6.15}, {"member": "Al at 0.0 and 4.2 Å in NiAl(110)", "rev-vdW-DF2": 4.22, "RPBE": 4.82, "BEEF-vdW": 4.56, "r²SCAN+rVV10": 4.91}, {"member": "Al at 0.0 and 4.2 Å in RuAl(110)", "note": "At 0.0 Å the guest lies 1.8 Å off the site, beside or over the vacancy, rather than in it.", "rev-vdW-DF2": 4.71, "RPBE": 5.42, "BEEF-vdW": 5.15, "r²SCAN+rVV10": 5.24}, {"member": "Al at 0.0 and 4.3 Å in RhAl(110)", "note": "At 0.0 Å the guest lies 1.8 Å off the site, beside or over the vacancy, rather than in it.", "rev-vdW-DF2": 5.85, "RPBE": 6.39, "BEEF-vdW": 6.03, "r²SCAN+rVV10": 6.64}, {"member": "Al at 0.0 and 4.4 Å in IrAl(110)", "note": "At 0.0 Å the guest lies 1.7 Å off the site, beside or over the vacancy, rather than in it.", "rev-vdW-DF2": 6.91, "RPBE": 7.58, "BEEF-vdW": 7.27, "r²SCAN+rVV10": 7.9}, {"member": "Al at 0.0 and 4.7 Å in θ-CuAl₂(001)", "note": "The state at 2.3 Å isn't the lowest that was found. A structure with one of the film's atoms moved by over 1.5 Å lies 3.09 eV lower, in rev-vdW-DF2 on the structures' mesh, and such structures weren't sought for themselves.", "rev-vdW-DF2": 1.6, "RPBE": 2.21, "BEEF-vdW": 1.86, "r²SCAN+rVV10": 2.06}, {"member": "Al at 0.0 and 4.9 Å in Al₃Sc(111)", "rev-vdW-DF2": 1.45, "RPBE": 2.09, "BEEF-vdW": 1.84, "r²SCAN+rVV10": 1.85}, {"member": "Al at 0.0 and 5.3 Å in Al₃Ta(110)", "note": "At 0.0 Å the guest lies 1.9 Å off the site, beside or over the vacancy, rather than in it.", "rev-vdW-DF2": 3.5, "RPBE": 4.22, "BEEF-vdW": 4.0, "r²SCAN+rVV10": 4.19}, {"member": "Al at 0.0 and 5.4 Å in Al₃Ti(110)", "note": "At 0.0 Å the guest lies 1.9 Å off the site, beside or over the vacancy, rather than in it.", "rev-vdW-DF2": 2.04, "RPBE": 2.82, "BEEF-vdW": 2.5, "r²SCAN+rVV10": 2.52}, {"member": "Al at 0.0 and 5.5 Å in γ-TiAl(110)", "note": "At 0.0 Å the guest lies 2.2 Å off the site, beside or over the vacancy, rather than in it.", "rev-vdW-DF2": 2.18, "RPBE": 2.87, "BEEF-vdW": 2.62, "r²SCAN+rVV10": 2.67}, {"member": "Al at 0.0 and 5.7 Å in NiAl(100)", "note": "The clean slab may be a magnet, as its test with spin gave no usable energy. The state at 2.9 Å may be a magnet, as its test with spin gave no usable energy.", "rev-vdW-DF2": 4.36, "RPBE": 4.97, "BEEF-vdW": 4.7, "r²SCAN+rVV10": 5.09}, {"member": "Al at 0.0 and 5.8 Å in RuAl(100)", "note": "The state at 0.0 Å isn't the lowest that was found. A structure with the guest over 2.4 Å from the site lies 1.57 eV lower, in rev-vdW-DF2 on the structures' mesh, and such structures weren't sought for themselves.", "rev-vdW-DF2": 4.74, "RPBE": 5.43, "BEEF-vdW": 5.17, "r²SCAN+rVV10": 5.26}, {"member": "Co at 0.0 and 3.8 Å in CoSi₂(110)", "note": "At 0.0 Å the guest lies 2.4 Å off the site, beside or over the vacancy, rather than in it. The state at 1.9 Å isn't the lowest that was found. A structure with the guest over 2.4 Å from the site lies 2.92 eV lower, in rev-vdW-DF2 on the structures' mesh, and such structures weren't sought for themselves.", "rev-vdW-DF2": 3.7, "RPBE": 4.25, "BEEF-vdW": 4.04, "r²SCAN+rVV10": 3.91}, {"member": "Co at 0.1 and 4.3 Å in CoSi(100)", "note": "The clean slab may be a magnet, as its test with spin gave no usable energy. The state at 4.3 Å isn't the lowest that was found. A structure with one of the film's atoms moved by over 1.5 Å lies 0.83 eV lower, in rev-vdW-DF2 on the structures' mesh, and such structures weren't sought for themselves.", "rev-vdW-DF2": 6.35, "RPBE": 6.95, "BEEF-vdW": 6.77, "r²SCAN+rVV10": 7.04}, {"member": "Co at 0.2 and 4.1 Å in CoAl(110)", "note": "At 0.2 Å the guest lies 2.3 Å off the site, beside or over the vacancy, rather than in it.", "rev-vdW-DF2": 4.78, "RPBE": 5.34, "BEEF-vdW": 5.19, "r²SCAN+rVV10": 5.5}, {"member": "Co at 0.7 and 3.8 Å in CoSi₂(111)", "note": "The state at 0.7 Å isn't the lowest that was found. A structure with the guest over 2.4 Å from the site lies 2.14 eV lower, in rev-vdW-DF2 on the structures' mesh, and such structures weren't sought for themselves.", "rev-vdW-DF2": 3.69, "RPBE": 4.21, "BEEF-vdW": 4.06, "r²SCAN+rVV10": 3.81}, {"member": "Cu at 0.0 and 3.7 Å in Cu(110)", "rev-vdW-DF2": 2.15, "RPBE": 2.62, "BEEF-vdW": 2.21, "r²SCAN+rVV10": 2.43}, {"member": "Cu at 0.0 and 4.1 Å in Cu(111)", "rev-vdW-DF2": 2.18, "RPBE": 2.66, "BEEF-vdW": 2.23, "r²SCAN+rVV10": 2.48}, {"member": "Cu at 0.0 and 5.4 Å in Cu(100)", "note": "The state at 1.8 Å isn't the lowest that was found. A structure with the guest over 2.4 Å from the site lies 2.54 eV lower, in rev-vdW-DF2 on the structures' mesh, and such structures weren't sought for themselves.", "rev-vdW-DF2": 2.09, "RPBE": 2.59, "BEEF-vdW": 2.16, "r²SCAN+rVV10": 2.38}, {"member": "Ir at 0.0 and 3.8 Å in Ir(100)", "note": "The state at 1.8 Å isn't the lowest that was found. A structure with the guest over 2.4 Å from the site lies 4.54 eV lower, in rev-vdW-DF2 on the structures' mesh, and such structures weren't sought for themselves.", "rev-vdW-DF2": 4.86, "RPBE": 5.46, "BEEF-vdW": 5.08, "r²SCAN+rVV10": 5.23}, {"member": "Ir at 0.0 and 4.4 Å in Ir(111)", "rev-vdW-DF2": 4.83, "RPBE": 5.44, "BEEF-vdW": 5.07, "r²SCAN+rVV10": 5.21}, {"member": "Ir at 0.0 and 4.6 Å in Ir(211)", "note": "At 0.0 Å the guest lies 2.3 Å off the site, beside or over the vacancy, rather than in it. The state at 2.2 Å isn't the lowest that was found. A structure with the guest over 2.4 Å from the site lies 4.69 eV lower, in rev-vdW-DF2 on the structures' mesh, and such structures weren't sought for themselves.", "rev-vdW-DF2": 4.8, "RPBE": 5.41, "BEEF-vdW": 5.04, "r²SCAN+rVV10": 5.16}, {"member": "Ir at 0.3 and 4.4 Å in IrAl(110)", "note": "The state at 2.3 Å isn't the lowest that was found. A structure with the guest over 2.4 Å from the site lies 3.41 eV lower, in rev-vdW-DF2 on the structures' mesh, and such structures weren't sought for themselves.", "rev-vdW-DF2": 5.11, "RPBE": 5.75, "BEEF-vdW": 5.51, "r²SCAN+rVV10": 5.88}, {"member": "Ir at 0.6 and 3.5 Å in IrSi(011)", "note": "At 3.5 Å the guest lies 0.9 Å off the site, beside or over the vacancy, rather than in it. The state at 3.5 Å has a whole plane of the film shifted sideways by 0.3 Å, so its energy may depend on the slab's size.", "rev-vdW-DF2": 3.37, "RPBE": 4.11, "BEEF-vdW": 3.94, "r²SCAN+rVV10": 3.92}, {"member": "Mo at 0.0 and 4.0 Å in Mo(321)", "note": "At 0.0 Å the guest lies 2.0 Å off the site, beside or over the vacancy, rather than in it. The state at 0.7 Å may be a magnet, as its test with spin gave no usable energy. The state at 0.7 Å isn't the lowest that was found. A structure with the guest over 2.4 Å from the site lies 0.03 eV lower, in rev-vdW-DF2 on the structures' mesh, and such structures weren't sought for themselves.", "rev-vdW-DF2": 3.61, "RPBE": 4.36, "BEEF-vdW": 4.04, "r²SCAN+rVV10": 4.09}, {"member": "Mo at 0.0 and 4.4 Å in Mo(110)", "note": "At 0.0 Å the guest lies 2.0 Å off the site, beside or over the vacancy, rather than in it.", "rev-vdW-DF2": 3.48, "RPBE": 4.24, "BEEF-vdW": 3.92, "r²SCAN+rVV10": 3.99}, {"member": "Mo at 0.0 and 4.6 Å in Mo(100)", "note": "At 0.0 Å the guest lies 1.4 Å off the site, beside or over the vacancy, rather than in it. The state at 0.0 Å may be a magnet, as its test with spin gave no usable energy. The state at 0.0 Å isn't the lowest that was found. A structure with the guest over 2.4 Å from the site lies 0.72 eV lower, in rev-vdW-DF2 on the structures' mesh, and such structures weren't sought for themselves.", "rev-vdW-DF2": 3.95, "RPBE": 4.69, "BEEF-vdW": 4.38, "r²SCAN+rVV10": 4.48}, {"member": "Mo at 0.0 and 5.2 Å in Mo(111)", "note": "At 0.0 Å the guest lies 1.6 Å off the site, beside or over the vacancy, rather than in it. The state at 0.0 Å may be a magnet, as its test with spin gave no usable energy. The state at 0.0 Å isn't the lowest that was found. A structure with the guest over 2.4 Å from the site lies 0.67 eV lower, in rev-vdW-DF2 on the structures' mesh, and such structures weren't sought for themselves.", "rev-vdW-DF2": 3.86, "RPBE": 4.61, "BEEF-vdW": 4.3, "r²SCAN+rVV10": 4.38}, {"member": "Mo at 0.1 and 4.6 Å in tetragonal MoSi₂(110)", "note": "At 4.6 Å the guest lies 0.9 Å off the site, beside or over the vacancy, rather than in it. The state at 2.3 Å has one of the film's atoms 1.4 Å off its site, so its energy includes that rearrangement. The state at 2.3 Å isn't the lowest that was found. A structure with one of the film's atoms moved by over 1.5 Å lies 1.55 eV lower, in rev-vdW-DF2 on the structures' mesh, and such structures weren't sought for themselves.", "rev-vdW-DF2": 6.56, "RPBE": 7.39, "BEEF-vdW": 7.26, "r²SCAN+rVV10": 7.54}, {"member": "Mo at 0.6 and 4.1 Å in Mo₃Si(110)", "note": "At 0.6 Å the guest lies 1.9 Å off the site, beside or over the vacancy, rather than in it. The state at 0.6 Å isn't the lowest that was found. A structure with the guest over 2.4 Å from the site lies 0.60 eV lower, in rev-vdW-DF2 on the structures' mesh, and such structures weren't sought for themselves. The state at 1.5 Å isn't the lowest that was found. A structure with the guest over 2.4 Å from the site lies 0.71 eV lower, in rev-vdW-DF2 on the structures' mesh, and such structures weren't sought for themselves. The state at 2.4 Å isn't the lowest that was found. A structure with one of the film's atoms moved by over 1.5 Å lies 1.25 eV lower, in rev-vdW-DF2 on the structures' mesh, and such structures weren't sought for themselves.", "rev-vdW-DF2": 4.09, "RPBE": 4.83, "BEEF-vdW": 4.57, "r²SCAN+rVV10": 4.63}, {"member": "Mo at 1.1 and 5.0 Å in tetragonal MoSi₂(112)", "note": "At 5.0 Å the guest lies 0.9 Å off the site, beside or over the vacancy, rather than in it.", "rev-vdW-DF2": 6.27, "RPBE": 7.05, "BEEF-vdW": 6.91, "r²SCAN+rVV10": 7.14}, {"member": "Mo at 1.2 and 4.6 Å in hexagonal MoSi₂(10-11)", "note": "At 1.2 Å the guest lies 2.4 Å off the site, beside or over the vacancy, rather than in it. At 4.6 Å the guest lies 1.1 Å off the site, beside or over the vacancy, rather than in it. The state at 1.2 Å isn't the lowest that was found. A structure with the guest over 2.4 Å from the site lies 0.38 eV lower, in rev-vdW-DF2 on the structures' mesh, and such structures weren't sought for themselves. The state at 1.7 Å has one of the film's atoms 1.3 Å off its site, so its energy includes that rearrangement. The state at 1.7 Å isn't the lowest that was found. A structure with one of the film's atoms moved by over 1.5 Å lies 0.61 eV lower, in rev-vdW-DF2 on the structures' mesh, and such structures weren't sought for themselves. The state at 2.4 Å isn't the lowest that was found. A structure with one of the film's atoms moved by over 1.5 Å lies 4.12 eV lower, in rev-vdW-DF2 on the structures' mesh, and such structures weren't sought for themselves. The state at 4.6 Å has one of the film's atoms 1.5 Å off its site, so its energy includes that rearrangement.", "rev-vdW-DF2": 5.22, "RPBE": 5.97, "BEEF-vdW": 5.86, "r²SCAN+rVV10": 5.78}, {"member": "N at 0.0 and 4.3 Å in TiN(100)", "note": "At 0.0 Å the guest lies 1.5 Å off the site, beside or over the vacancy, rather than in it. The state at 0.0 Å may be a magnet, as its test with spin gave no usable energy.", "rev-vdW-DF2": 4.46, "RPBE": 4.41, "BEEF-vdW": 4.36, "r²SCAN+rVV10": 4.68}, {"member": "N at 0.0 and 4.8 Å in ε-TaN(10-11)", "note": "At 0.0 Å the guest lies 1.7 Å off the site, beside or over the vacancy, rather than in it. The state at 0.0 Å isn't the lowest that was found. A structure with the guest over 2.4 Å from the site lies 0.06 eV lower, in rev-vdW-DF2 on the structures' mesh, and such structures weren't sought for themselves. The state at 0.8 Å isn't the lowest that was found. A structure with the guest over 2.4 Å from the site lies 0.25 eV lower, in rev-vdW-DF2 on the structures' mesh, and such structures weren't sought for themselves. The state at 2.4 Å isn't the lowest that was found. A structure with the guest over 2.4 Å from the site lies 5.33 eV lower, in rev-vdW-DF2 on the structures' mesh, and such structures weren't sought for themselves.", "rev-vdW-DF2": 5.69, "RPBE": 5.76, "BEEF-vdW": 5.8, "r²SCAN+rVV10": 5.89}, {"member": "Nb at 0.7 and 4.1 Å in NbSi₂(10-12)", "note": "At 4.1 Å the guest lies 0.9 Å off the site, beside or over the vacancy, rather than in it. The state at 1.2 Å has one of the film's atoms 1.2 Å off its site, so its energy includes that rearrangement. The state at 1.2 Å isn't the lowest that was found. A structure with the guest over 2.4 Å from the site lies 0.36 eV lower, in rev-vdW-DF2 on the structures' mesh, and such structures weren't sought for themselves. The state at 3.3 Å has one of the film's atoms 1.4 Å off its site, so its energy includes that rearrangement. The state at 3.3 Å isn't the lowest that was found. A structure with one of the film's atoms moved by over 1.5 Å lies 0.33 eV lower, in rev-vdW-DF2 on the structures' mesh, and such structures weren't sought for themselves.", "rev-vdW-DF2": 5.37, "RPBE": 6.12, "BEEF-vdW": 5.97, "r²SCAN+rVV10": 6.06}, {"member": "Ni at 0.0 and 4.0 Å in Ni(111)", "note": "At 0.0 Å the guest lies 2.3 Å off the site, beside or over the vacancy, rather than in it. The state at 0.0 Å isn't the lowest that was found. A structure with the guest over 2.4 Å from the site lies 0.06 eV lower, in rev-vdW-DF2 on the structures' mesh, and such structures weren't sought for themselves.", "rev-vdW-DF2": 2.9, "RPBE": 3.48, "BEEF-vdW": 3.14, "r²SCAN+rVV10": 3.21}, {"member": "Ni at 0.0 and 4.4 Å in δ-Ni₂Si(100)", "note": "At 0.0 Å the guest lies 2.3 Å off the site, beside or over the vacancy, rather than in it. The clean slab may be a magnet, as its test with spin gave no usable energy. The state at 0.0 Å isn't the lowest that was found. A structure with the guest over 2.4 Å from the site lies 0.18 eV lower, in rev-vdW-DF2 on the structures' mesh, and such structures weren't sought for themselves. The state at 4.4 Å isn't the lowest that was found. A structure with one of the film's atoms moved by over 1.5 Å lies 0.86 eV lower, in rev-vdW-DF2 on the structures' mesh, and such structures weren't sought for themselves.", "rev-vdW-DF2": 4.8, "RPBE": 5.42, "BEEF-vdW": 5.22, "r²SCAN+rVV10": 5.48}, {"member": "Ni at 0.0 and 5.2 Å in Ni(100)", "rev-vdW-DF2": 2.81, "RPBE": 3.4, "BEEF-vdW": 3.04, "r²SCAN+rVV10": 3.22}, {"member": "Ni at 0.1 and 5.0 Å in NiSi(010)", "note": "The state at 3.3 Å isn't the lowest that was found. A structure with one of the film's atoms moved by over 1.5 Å lies 0.63 eV lower, in rev-vdW-DF2 on the structures' mesh, and such structures weren't sought for themselves.", "rev-vdW-DF2": 5.08, "RPBE": 5.63, "BEEF-vdW": 5.39, "r²SCAN+rVV10": 5.6}, {"member": "Ni at 0.2 and 4.2 Å in NiAl(110)", "note": "At 0.2 Å the guest lies 2.4 Å off the site, beside or over the vacancy, rather than in it.", "rev-vdW-DF2": 3.99, "RPBE": 4.58, "BEEF-vdW": 4.37, "r²SCAN+rVV10": 4.65}, {"member": "Ni at 0.3 and 4.0 Å in NiSi(111)", "note": "At 4.0 Å the guest lies 0.8 Å off the site, beside or over the vacancy, rather than in it. The state at 0.5 Å isn't the lowest that was found. A structure with the guest over 2.4 Å from the site lies 0.48 eV lower, in rev-vdW-DF2 on the structures' mesh, and such structures weren't sought for themselves. The state at 4.0 Å isn't the lowest that was found. A structure with one of the film's atoms moved by over 1.5 Å lies 1.49 eV lower, in rev-vdW-DF2 on the structures' mesh, and such structures weren't sought for themselves.", "rev-vdW-DF2": 4.81, "RPBE": 5.36, "BEEF-vdW": 5.11, "r²SCAN+rVV10": 5.28}, {"member": "Ni at 0.7 and 3.8 Å in NiSi₂(111)", "note": "At 3.8 Å the guest lies 1.2 Å off the site, beside or over the vacancy, rather than in it.", "rev-vdW-DF2": 5.1, "RPBE": 5.69, "BEEF-vdW": 5.36, "r²SCAN+rVV10": 6.12}, {"member": "Ni at 1.4 and 4.3 Å in NiAl(100)", "note": "The clean slab may be a magnet, as its test with spin gave no usable energy. The state at 1.4 Å isn't the lowest that was found. A structure with the guest over 2.4 Å from the site lies 4.65 eV lower, in rev-vdW-DF2 on the structures' mesh, and such structures weren't sought for themselves.", "rev-vdW-DF2": 3.9, "RPBE": 4.49, "BEEF-vdW": 4.28, "r²SCAN+rVV10": 4.55}, {"member": "Pd at 0.0 and 3.9 Å in Pd(100)", "note": "The state at 1.9 Å isn't the lowest that was found. A structure with the guest over 2.4 Å from the site lies 2.26 eV lower, in rev-vdW-DF2 on the structures' mesh, and such structures weren't sought for themselves.", "rev-vdW-DF2": 1.97, "RPBE": 2.48, "BEEF-vdW": 1.99, "r²SCAN+rVV10": 2.05}, {"member": "Pd at 0.0 and 4.5 Å in Pd(111)", "note": "At 0.0 Å the guest lies 2.1 Å off the site, beside or over the vacancy, rather than in it.", "rev-vdW-DF2": 2.04, "RPBE": 2.55, "BEEF-vdW": 2.04, "r²SCAN+rVV10": 2.12}, {"member": "Pt at 0.0 and 4.6 Å in Pt(111)", "rev-vdW-DF2": 3.27, "RPBE": 3.82, "BEEF-vdW": 3.38, "r²SCAN+rVV10": 3.48}, {"member": "Pt at 1.0 and 4.0 Å in PtSi(011)", "note": "At 4.0 Å the guest lies 0.8 Å off the site, beside or over the vacancy, rather than in it. The state at 4.0 Å isn't the lowest that was found. A structure with one of the film's atoms moved by over 1.5 Å lies 0.59 eV lower, in rev-vdW-DF2 on the structures' mesh, and such structures weren't sought for themselves.", "rev-vdW-DF2": 4.42, "RPBE": 4.92, "BEEF-vdW": 4.59, "r²SCAN+rVV10": 4.92}, {"member": "Rh at 0.0 and 3.7 Å in Rh(100)", "note": "The state at 1.8 Å isn't the lowest that was found. A structure with the guest over 2.4 Å from the site lies 3.37 eV lower, in rev-vdW-DF2 on the structures' mesh, and such structures weren't sought for themselves.", "rev-vdW-DF2": 3.37, "RPBE": 3.89, "BEEF-vdW": 3.47, "r²SCAN+rVV10": 3.56}, {"member": "Rh at 0.0 and 4.3 Å in Rh(111)", "rev-vdW-DF2": 3.44, "RPBE": 3.97, "BEEF-vdW": 3.54, "r²SCAN+rVV10": 3.64}, {"member": "Rh at 0.0 and 4.5 Å in Rh(211)", "note": "At 0.0 Å the guest lies 2.3 Å off the site, beside or over the vacancy, rather than in it. The state at 0.7 Å isn't the lowest that was found. A structure with the guest over 2.4 Å from the site lies 0.55 eV lower, in rev-vdW-DF2 on the structures' mesh, and such structures weren't sought for themselves. The state at 2.2 Å isn't the lowest that was found. A structure with the guest over 2.4 Å from the site lies 2.96 eV lower, in rev-vdW-DF2 on the structures' mesh, and such structures weren't sought for themselves.", "rev-vdW-DF2": 3.44, "RPBE": 3.97, "BEEF-vdW": 3.53, "r²SCAN+rVV10": 3.62}, {"member": "Rh at 0.0 and 5.2 Å in Rh(110)", "rev-vdW-DF2": 3.3, "RPBE": 3.83, "BEEF-vdW": 3.4, "r²SCAN+rVV10": 3.46}, {"member": "Rh at 0.2 and 4.3 Å in RhAl(110)", "note": "The state at 2.3 Å isn't the lowest that was found. A structure with the guest over 2.4 Å from the site lies 3.35 eV lower, in rev-vdW-DF2 on the structures' mesh, and such structures weren't sought for themselves.", "rev-vdW-DF2": 5.25, "RPBE": 5.85, "BEEF-vdW": 5.59, "r²SCAN+rVV10": 5.97}, {"member": "Rh at 0.5 and 3.3 Å in MnP-type RhSi(011)", "note": "At 3.3 Å the guest lies 0.9 Å off the site, beside or over the vacancy, rather than in it. The state at 3.3 Å has a whole plane of the film shifted sideways by 0.3 Å, so its energy may depend on the slab's size.", "rev-vdW-DF2": 4.22, "RPBE": 4.93, "BEEF-vdW": 4.72, "r²SCAN+rVV10": 4.83}, {"member": "Ru at 0.0 and 3.9 Å in Ru(10-15)", "note": "At 0.0 Å the guest lies 2.2 Å off the site, beside or over the vacancy, rather than in it. The state at 0.8 Å isn't the lowest that was found. A structure with the guest over 2.4 Å from the site lies 0.44 eV lower, in rev-vdW-DF2 on the structures' mesh, and such structures weren't sought for themselves. The state at 2.3 Å isn't the lowest that was found. A structure with the guest over 2.4 Å from the site lies 3.58 eV lower, in rev-vdW-DF2 on the structures' mesh, and such structures weren't sought for themselves.", "rev-vdW-DF2": 4.19, "RPBE": 4.76, "BEEF-vdW": 4.4, "r²SCAN+rVV10": 4.46}, {"member": "Ru at 0.0 and 4.2 Å in Ru(0001)", "note": "At 0.0 Å the guest lies 2.2 Å off the site, beside or over the vacancy, rather than in it.", "rev-vdW-DF2": 4.26, "RPBE": 4.83, "BEEF-vdW": 4.45, "r²SCAN+rVV10": 4.53}, {"member": "Ru at 0.0 and 4.2 Å in RuAl(110)", "rev-vdW-DF2": 3.17, "RPBE": 3.85, "BEEF-vdW": 3.6, "r²SCAN+rVV10": 3.56}, {"member": "Ru at 0.0 and 4.4 Å in Ru(10-11)", "rev-vdW-DF2": 4.31, "RPBE": 4.87, "BEEF-vdW": 4.51, "r²SCAN+rVV10": 4.59}, {"member": "Ru at 0.0 and 4.6 Å in Ru(10-10)", "note": "At 0.0 Å the guest lies 2.1 Å off the site, beside or over the vacancy, rather than in it. The state at 0.0 Å isn't the lowest that was found. A structure with the guest over 2.4 Å from the site lies 0.10 eV lower, in rev-vdW-DF2 on the structures' mesh, and such structures weren't sought for themselves.", "rev-vdW-DF2": 4.35, "RPBE": 4.91, "BEEF-vdW": 4.55, "r²SCAN+rVV10": 4.64}, {"member": "Ru at 0.2 and 4.2 Å in CsCl-type RuSi(110)", "rev-vdW-DF2": 5.94, "RPBE": 6.68, "BEEF-vdW": 6.5, "r²SCAN+rVV10": 6.9}, {"member": "Ru at 1.3 and 4.3 Å in RuAl(100)", "note": "The state at 1.3 Å isn't the lowest that was found. A structure with the guest over 2.4 Å from the site lies 3.99 eV lower, in rev-vdW-DF2 on the structures' mesh, and such structures weren't sought for themselves.", "rev-vdW-DF2": 3.2, "RPBE": 3.9, "BEEF-vdW": 3.64, "r²SCAN+rVV10": 3.62}, {"member": "Sc at 0.0 and 4.8 Å in ScSi(010)", "note": "At 4.8 Å the guest lies 1.0 Å off the site, beside or over the vacancy, rather than in it. The state at 2.6 Å may be a magnet, as its test with spin gave no usable energy. The state at 2.6 Å has a whole plane of the film shifted sideways by 0.3 Å, so its energy may depend on the slab's size. The state at 4.8 Å isn't the lowest that was found. A structure with one of the film's atoms moved by over 1.5 Å lies 1.01 eV lower, in rev-vdW-DF2 on the structures' mesh, and such structures weren't sought for themselves.", "rev-vdW-DF2": 3.54, "RPBE": 4.0, "BEEF-vdW": 3.79, "r²SCAN+rVV10": 3.83}, {"member": "Sc at 0.2 and 4.9 Å in Al₃Sc(111)", "note": "At 0.2 Å the guest lies 2.3 Å off the site, beside or over the vacancy, rather than in it. At 4.9 Å the guest lies 1.1 Å off the site, beside or over the vacancy, rather than in it.", "rev-vdW-DF2": 4.0, "RPBE": 4.54, "BEEF-vdW": 4.44, "r²SCAN+rVV10": 4.66}, {"member": "Si at 0.0 and 3.2 Å in Mo₃Si(110)", "note": "At 0.0 Å the guest lies 1.7 Å off the site, beside or over the vacancy, rather than in it.", "rev-vdW-DF2": 5.0, "RPBE": 5.74, "BEEF-vdW": 5.47, "r²SCAN+rVV10": 5.54}, {"member": "Si at 0.0 and 3.8 Å in CoSi₂(110)", "note": "At 0.0 Å the guest lies 1.3 Å off the site, beside or over the vacancy, rather than in it. The state at 0.0 Å isn't the lowest that was found. A structure with the guest over 2.4 Å from the site lies 0.16 eV lower, in rev-vdW-DF2 on the structures' mesh, and such structures weren't sought for themselves.", "rev-vdW-DF2": 3.02, "RPBE": 3.65, "BEEF-vdW": 3.33, "r²SCAN+rVV10": 3.53}, {"member": "Si at 0.0 and 4.1 Å in NbSi₂(10-12)", "note": "At 0.0 Å the guest lies 1.7 Å off the site, beside or over the vacancy, rather than in it.", "rev-vdW-DF2": 2.63, "RPBE": 3.44, "BEEF-vdW": 3.1, "r²SCAN+rVV10": 2.89}, {"member": "Si at 0.0 and 4.2 Å in CsCl-type RuSi(110)", "note": "At 0.0 Å the guest lies 2.0 Å off the site, beside or over the vacancy, rather than in it.", "rev-vdW-DF2": 4.65, "RPBE": 5.42, "BEEF-vdW": 5.09, "r²SCAN+rVV10": 5.34}, {"member": "Si at 0.0 and 4.2 Å in MnP-type RhSi(011)", "note": "At 0.0 Å the guest lies 1.7 Å off the site, beside or over the vacancy, rather than in it. The state at 0.0 Å isn't the lowest that was found. A structure with the guest over 2.4 Å from the site lies 0.07 eV lower, in rev-vdW-DF2 on the structures' mesh, and such structures weren't sought for themselves. The state at 1.4 Å isn't the lowest that was found. A structure with the guest over 2.4 Å from the site lies 1.28 eV lower, in rev-vdW-DF2 on the structures' mesh, and such structures weren't sought for themselves.", "rev-vdW-DF2": 3.34, "RPBE": 3.97, "BEEF-vdW": 3.57, "r²SCAN+rVV10": 3.56}, {"member": "Si at 0.0 and 4.2 Å in TaSi₂(10-12)", "note": "At 0.0 Å the guest lies 1.7 Å off the site, beside or over the vacancy, rather than in it. The state at 1.9 Å has one of the film's atoms 1.3 Å off its site, so its energy includes that rearrangement. The state at 1.9 Å isn't the lowest that was found. A structure with one of the film's atoms moved by over 1.5 Å lies 0.19 eV lower, in rev-vdW-DF2 on the structures' mesh, and such structures weren't sought for themselves.", "rev-vdW-DF2": 3.12, "RPBE": 3.92, "BEEF-vdW": 3.63, "r²SCAN+rVV10": 3.48}, {"member": "Si at 0.0 and 4.4 Å in C54-TiSi₂(111)", "note": "At 0.0 Å the guest lies 1.0 Å off the site, beside or over the vacancy, rather than in it.", "rev-vdW-DF2": 1.92, "RPBE": 2.68, "BEEF-vdW": 2.4, "r²SCAN+rVV10": 2.17}, {"member": "Si at 0.0 and 4.4 Å in CoSi(100)", "note": "At 0.0 Å the guest lies 1.4 Å off the site, beside or over the vacancy, rather than in it. The clean slab may be a magnet, as its test with spin gave no usable energy. The state at 4.4 Å may be a magnet, as its test with spin gave no usable energy.", "rev-vdW-DF2": 4.76, "RPBE": 5.46, "BEEF-vdW": 5.22, "r²SCAN+rVV10": 5.48}, {"member": "Si at 0.0 and 4.4 Å in tetragonal MoSi₂(112)", "note": "At 0.0 Å the guest lies 1.5 Å off the site, beside or over the vacancy, rather than in it. The state at 2.5 Å isn't the lowest that was found. A structure with one of the film's atoms moved by over 1.5 Å lies 0.04 eV lower, in rev-vdW-DF2 on the structures' mesh, and such structures weren't sought for themselves.", "rev-vdW-DF2": 3.52, "RPBE": 4.33, "BEEF-vdW": 4.03, "r²SCAN+rVV10": 4.04}, {"member": "Si at 0.0 and 4.4 Å in tetragonal WSi₂(112)", "note": "At 0.0 Å the guest lies 1.5 Å off the site, beside or over the vacancy, rather than in it. The state at 0.0 Å isn't the lowest that was found. A structure with the guest over 2.4 Å from the site lies 0.17 eV lower, in rev-vdW-DF2 on the structures' mesh, and such structures weren't sought for themselves. The state at 0.5 Å has a whole plane of the film shifted sideways by 0.3 Å, so its energy may depend on the slab's size. The state at 0.5 Å isn't the lowest that was found. A structure with the guest over 2.4 Å from the site lies 0.04 eV lower, in rev-vdW-DF2 on the structures' mesh, and such structures weren't sought for themselves. The state at 2.5 Å isn't the lowest that was found. A structure with one of the film's atoms moved by over 1.5 Å lies 2.01 eV lower, in rev-vdW-DF2 on the structures' mesh, and such structures weren't sought for themselves.", "rev-vdW-DF2": 3.75, "RPBE": 4.55, "BEEF-vdW": 4.28, "r²SCAN+rVV10": 4.28}, {"member": "Si at 0.0 and 4.5 Å in IrSi(011)", "note": "At 0.0 Å the guest lies 1.8 Å off the site, beside or over the vacancy, rather than in it. The state at 1.5 Å isn't the lowest that was found. A structure with the guest over 2.4 Å from the site lies 1.69 eV lower, in rev-vdW-DF2 on the structures' mesh, and such structures weren't sought for themselves. The state at 2.7 Å has a whole plane of the film shifted sideways by 0.3 Å, so its energy may depend on the slab's size. The state at 4.5 Å has a whole plane of the film shifted sideways by 0.3 Å, so its energy may depend on the slab's size.", "rev-vdW-DF2": 4.07, "RPBE": 4.71, "BEEF-vdW": 4.36, "r²SCAN+rVV10": 4.43}, {"member": "Si at 0.0 and 4.5 Å in hexagonal MoSi₂(10-11)", "note": "At 0.0 Å the guest lies 2.2 Å off the site, beside or over the vacancy, rather than in it. The state at 0.0 Å isn't the lowest that was found. A structure with the guest over 2.4 Å from the site lies 0.04 eV lower, in rev-vdW-DF2 on the structures' mesh, and such structures weren't sought for themselves.", "rev-vdW-DF2": 4.02, "RPBE": 4.8, "BEEF-vdW": 4.54, "r²SCAN+rVV10": 4.5}, {"member": "Si at 0.0 and 4.5 Å in tetragonal MoSi₂(110)", "note": "At 0.0 Å the guest lies 2.0 Å off the site, beside or over the vacancy, rather than in it.", "rev-vdW-DF2": 3.7, "RPBE": 4.53, "BEEF-vdW": 4.24, "r²SCAN+rVV10": 4.25}, {"member": "Si at 0.0 and 4.6 Å in C54-TiSi₂(131)", "note": "At 0.0 Å the guest lies 2.2 Å off the site, beside or over the vacancy, rather than in it. The state at 0.5 Å isn't the lowest that was found. A structure with the guest over 2.4 Å from the site lies 0.77 eV lower, in rev-vdW-DF2 on the structures' mesh, and such structures weren't sought for themselves.", "rev-vdW-DF2": 1.55, "RPBE": 2.29, "BEEF-vdW": 2.0, "r²SCAN+rVV10": 1.73}, {"member": "Si at 0.0 and 4.6 Å in NiSi₂(111)", "note": "At 0.0 Å the guest lies 1.1 Å off the site, beside or over the vacancy, rather than in it. The state at 0.0 Å isn't the lowest that was found. A structure with the guest over 2.4 Å from the site lies 0.50 eV lower, in rev-vdW-DF2 on the structures' mesh, and such structures weren't sought for themselves. The state at 1.4 Å isn't the lowest that was found. A structure with the guest over 2.4 Å from the site lies 2.61 eV lower, in rev-vdW-DF2 on the structures' mesh, and such structures weren't sought for themselves.", "rev-vdW-DF2": 2.84, "RPBE": 3.46, "BEEF-vdW": 3.13, "r²SCAN+rVV10": 3.49}, {"member": "Si at 0.0 and 4.9 Å in NiSi(111)", "note": "The state at 0.0 Å isn't the lowest that was found. A structure with the guest over 2.4 Å from the site lies 0.34 eV lower, in rev-vdW-DF2 on the structures' mesh, and such structures weren't sought for themselves.", "rev-vdW-DF2": 2.92, "RPBE": 3.5, "BEEF-vdW": 3.13, "r²SCAN+rVV10": 3.19}, {"member": "Si at 0.0 and 5.0 Å in NiSi(010)", "note": "At 0.0 Å the guest lies 1.7 Å off the site, beside or over the vacancy, rather than in it.", "rev-vdW-DF2": 2.96, "RPBE": 3.57, "BEEF-vdW": 3.21, "r²SCAN+rVV10": 3.23}, {"member": "Si at 0.0 and 5.1 Å in PtSi(011)", "note": "At 0.0 Å the guest lies 2.0 Å off the site, beside or over the vacancy, rather than in it. The state at 0.0 Å isn't the lowest that was found. A structure with the guest over 2.4 Å from the site lies 0.88 eV lower, in rev-vdW-DF2 on the structures' mesh, and such structures weren't sought for themselves. The state at 1.9 Å isn't the lowest that was found. A structure with one of the film's atoms moved by over 1.5 Å lies 3.68 eV lower, in rev-vdW-DF2 on the structures' mesh, and such structures weren't sought for themselves.", "rev-vdW-DF2": 3.01, "RPBE": 3.48, "BEEF-vdW": 2.99, "r²SCAN+rVV10": 3.2}, {"member": "Si at 0.0 and 5.1 Å in Ti₅Si₃(0001)", "note": "The state at 0.0 Å isn't the lowest that was found. A structure with the guest over 2.4 Å from the site lies 0.35 eV lower, in rev-vdW-DF2 on the structures' mesh, and such structures weren't sought for themselves.", "rev-vdW-DF2": 1.99, "RPBE": 2.86, "BEEF-vdW": 2.44, "r²SCAN+rVV10": 2.24}, {"member": "Si at 0.0 and 5.4 Å in C49-TiSi₂(021)", "note": "At 0.0 Å the guest lies 1.7 Å off the site, beside or over the vacancy, rather than in it.", "rev-vdW-DF2": 2.55, "RPBE": 3.21, "BEEF-vdW": 2.94, "r²SCAN+rVV10": 2.83}, {"member": "Si at 0.0 and 5.6 Å in ZrSi₂(021)", "note": "At 0.0 Å the guest lies 1.9 Å off the site, beside or over the vacancy, rather than in it.", "rev-vdW-DF2": 1.91, "RPBE": 2.57, "BEEF-vdW": 2.24, "r²SCAN+rVV10": 2.07}, {"member": "Si at 0.0 and 6.1 Å in CoSi₂(111)", "note": "The state at 1.5 Å isn't the lowest that was found. A structure with the guest over 2.4 Å from the site lies 1.88 eV lower, in rev-vdW-DF2 on the structures' mesh, and such structures weren't sought for themselves.", "rev-vdW-DF2": 2.99, "RPBE": 3.62, "BEEF-vdW": 3.33, "r²SCAN+rVV10": 3.58}, {"member": "Si at 0.4 and 5.4 Å in ScSi(010)", "note": "At 0.4 Å the guest lies 1.7 Å off the site, beside or over the vacancy, rather than in it. The state at 2.1 Å may be a magnet, as its test with spin gave no usable energy. The state at 5.4 Å may be a magnet, as its test with spin gave no usable energy.", "rev-vdW-DF2": 0.87, "RPBE": 1.53, "BEEF-vdW": 1.18, "r²SCAN+rVV10": 1.0}, {"member": "Si at 0.6 and 3.5 Å in δ-Ni₂Si(100)", "note": "At 0.6 Å the guest lies 1.3 Å off the site, beside or over the vacancy, rather than in it. The clean slab may be a magnet, as its test with spin gave no usable energy. The state at 3.5 Å isn't the lowest that was found. A structure with one of the film's atoms moved by over 1.5 Å lies 0.04 eV lower, in rev-vdW-DF2 on the structures' mesh, and such structures weren't sought for themselves.", "rev-vdW-DF2": 3.95, "RPBE": 4.52, "BEEF-vdW": 4.22, "r²SCAN+rVV10": 4.29}, {"member": "Ta at 0.0 and 4.6 Å in Ta(110)", "note": "At 0.0 Å the guest lies 2.1 Å off the site, beside or over the vacancy, rather than in it. At 4.6 Å the guest lies 0.8 Å off the site, beside or over the vacancy, rather than in it.", "rev-vdW-DF2": 2.17, "RPBE": 2.87, "BEEF-vdW": 2.65, "r²SCAN+rVV10": 2.4}, {"member": "Ta at 0.6 and 3.7 Å in ε-TaN(10-11)", "note": "At 3.7 Å the guest lies 1.4 Å off the site, beside or over the vacancy, rather than in it. The state at 3.7 Å isn't the lowest that was found. A structure with one of the film's atoms moved by over 1.5 Å lies 2.60 eV lower, in rev-vdW-DF2 on the structures' mesh, and such structures weren't sought for themselves.", "rev-vdW-DF2": 7.41, "RPBE": 7.5, "BEEF-vdW": 7.24, "r²SCAN+rVV10": 7.77}, {"member": "Ta at 0.8 and 4.2 Å in TaSi₂(10-12)", "note": "At 0.8 Å the guest lies 1.7 Å off the site, beside or over the vacancy, rather than in it. At 4.2 Å the guest lies 1.0 Å off the site, beside or over the vacancy, rather than in it. The state at 0.8 Å isn't the lowest that was found. A structure with the guest over 2.4 Å from the site lies 1.02 eV lower, in rev-vdW-DF2 on the structures' mesh, and such structures weren't sought for themselves. The state at 3.3 Å has one of the film's atoms 1.4 Å off its site, so its energy includes that rearrangement. The state at 3.3 Å isn't the lowest that was found. A structure with one of the film's atoms moved by over 1.5 Å lies 1.74 eV lower, in rev-vdW-DF2 on the structures' mesh, and such structures weren't sought for themselves.", "rev-vdW-DF2": 5.3, "RPBE": 6.03, "BEEF-vdW": 5.92, "r²SCAN+rVV10": 6.01}, {"member": "Ta at 1.3 and 4.0 Å in Al₃Ta(110)", "note": "At 4.0 Å the guest lies 0.9 Å off the site, beside or over the vacancy, rather than in it.", "rev-vdW-DF2": 2.47, "RPBE": 3.16, "BEEF-vdW": 2.99, "r²SCAN+rVV10": 3.21}, {"member": "Ti at 0.0 and 4.5 Å in Ti(0001)", "note": "At 4.5 Å the guest lies 0.9 Å off the site, beside or over the vacancy, rather than in it. The clean slab is 0.02 eV lower with spin in rev-vdW-DF2, with a moment of 5.1 μB. Every method's energy includes that gain, and the structure wasn't relaxed with it. The state at 2.2 Å has a whole plane of the film shifted sideways by 0.3 Å, so its energy may depend on the slab's size. The state at 2.2 Å isn't the lowest that was found. A structure with one of the film's atoms moved by over 1.5 Å lies 0.62 eV lower, in rev-vdW-DF2 on the structures' mesh, and such structures weren't sought for themselves. The state at 4.5 Å has a whole plane of the film shifted sideways by 0.3 Å, so its energy may depend on the slab's size.", "rev-vdW-DF2": 0.78, "RPBE": 1.57, "BEEF-vdW": 1.22, "r²SCAN+rVV10": 1.08}, {"member": "Ti at 0.0 and 4.6 Å in C54-TiSi₂(131)", "note": "At 0.0 Å the guest lies 2.0 Å off the site, beside or over the vacancy, rather than in it. At 4.6 Å the guest lies 1.1 Å off the site, beside or over the vacancy, rather than in it. The state at 0.0 Å isn't the lowest that was found. A structure with the guest over 2.4 Å from the site lies 0.80 eV lower, in rev-vdW-DF2 on the structures' mesh, and such structures weren't sought for themselves. The state at 2.8 Å isn't the lowest that was found. A structure with one of the film's atoms moved by over 1.5 Å lies 2.21 eV lower, in rev-vdW-DF2 on the structures' mesh, and such structures weren't sought for themselves. The state at 4.6 Å has one of the film's atoms 1.3 Å off its site, so its energy includes that rearrangement. The state at 4.6 Å isn't the lowest that was found. A structure with one of the film's atoms moved by over 1.5 Å lies 0.20 eV lower, in rev-vdW-DF2 on the structures' mesh, and such structures weren't sought for themselves.", "rev-vdW-DF2": 4.97, "RPBE": 5.54, "BEEF-vdW": 5.45, "r²SCAN+rVV10": 5.42}, {"member": "Ti at 0.2 and 4.2 Å in TiN(100)", "note": "The state at 2.2 Å isn't the lowest that was found. A structure with the guest over 2.4 Å from the site lies 7.74 eV lower, in rev-vdW-DF2 on the structures' mesh, and such structures weren't sought for themselves. The state at 4.2 Å may be a magnet, as its test with spin gave no usable energy.", "rev-vdW-DF2": 8.76, "RPBE": 8.9, "BEEF-vdW": 8.62, "r²SCAN+rVV10": 8.83}, {"member": "Ti at 0.2 and 5.1 Å in Ti₅Si₃(0001)", "note": "At 0.2 Å the guest lies 2.3 Å off the site, beside or over the vacancy, rather than in it. At 5.1 Å the guest lies 2.0 Å off the site, beside or over the vacancy, rather than in it. The state at 5.1 Å wasn't fully relaxed, and has a force of 0.07 eV/Å.", "rev-vdW-DF2": 1.76, "RPBE": 2.56, "BEEF-vdW": 2.3, "r²SCAN+rVV10": 2.06}, {"member": "Ti at 1.0 and 4.5 Å in C49-TiSi₂(021)", "note": "At 4.5 Å the guest lies 1.2 Å off the site, beside or over the vacancy, rather than in it. The state at 4.5 Å has one of the film's atoms 1.3 Å off its site, so its energy includes that rearrangement.", "rev-vdW-DF2": 5.25, "RPBE": 5.84, "BEEF-vdW": 5.76, "r²SCAN+rVV10": 5.81}, {"member": "Ti at 1.0 and 4.7 Å in C54-TiSi₂(111)", "note": "At 4.7 Å the guest lies 1.0 Å off the site, beside or over the vacancy, rather than in it.", "rev-vdW-DF2": 5.5, "RPBE": 6.12, "BEEF-vdW": 6.04, "r²SCAN+rVV10": 6.11}, {"member": "Ti at 1.3 and 4.0 Å in Al₃Ti(110)", "note": "At 1.3 Å the guest lies 2.4 Å off the site, beside or over the vacancy, rather than in it. At 4.0 Å the guest lies 1.7 Å off the site, beside or over the vacancy, rather than in it. The state at 1.3 Å isn't the lowest that was found. A structure with the guest over 2.4 Å from the site lies 0.59 eV lower, in rev-vdW-DF2 on the structures' mesh, and such structures weren't sought for themselves.", "rev-vdW-DF2": 2.8, "RPBE": 3.49, "BEEF-vdW": 3.32, "r²SCAN+rVV10": 3.49}, {"member": "Ti at 1.3 and 4.2 Å in γ-TiAl(110)", "rev-vdW-DF2": 1.98, "RPBE": 2.68, "BEEF-vdW": 2.45, "r²SCAN+rVV10": 2.43}, {"member": "W at 0.0 and 4.4 Å in W(110)", "note": "At 0.0 Å the guest lies 2.0 Å off the site, beside or over the vacancy, rather than in it.", "rev-vdW-DF2": 4.71, "RPBE": 5.49, "BEEF-vdW": 5.26, "r²SCAN+rVV10": 5.38}, {"member": "W at 0.0 and 4.6 Å in W(100)", "rev-vdW-DF2": 5.09, "RPBE": 5.85, "BEEF-vdW": 5.63, "r²SCAN+rVV10": 5.77}, {"member": "W at 1.2 and 5.1 Å in tetragonal WSi₂(112)", "note": "At 5.1 Å the guest lies 0.8 Å off the site, beside or over the vacancy, rather than in it.", "rev-vdW-DF2": 5.82, "RPBE": 6.59, "BEEF-vdW": 6.46, "r²SCAN+rVV10": 6.6}, {"member": "Zr at 1.1 and 4.6 Å in ZrSi₂(021)", "note": "At 1.1 Å the guest lies 1.3 Å off the site, beside or over the vacancy, rather than in it. At 4.6 Å the guest lies 1.0 Å off the site, beside or over the vacancy, rather than in it. The state at 1.1 Å isn't the lowest that was found. A structure with the guest over 2.4 Å from the site lies 3.42 eV lower, in rev-vdW-DF2 on the structures' mesh, and such structures weren't sought for themselves.", "rev-vdW-DF2": 5.21, "RPBE": 5.76, "BEEF-vdW": 5.61, "r²SCAN+rVV10": 5.76}], "agreement": {"margin": 0.05, "all methods": {"on_each_member's_sign": {"agree": 102, "disagree": 0}, "on_each_pair's_order": {"agree": 4741, "disagree": 195, "too_close_to_tell": 215}}, "RPBE against rev-vdW-DF2": {"on_each_member's_sign": {"agree": 102, "disagree": 0}, "on_each_pair's_order": {"agree": 4862, "disagree": 70, "too_close_to_tell": 219}, "mean_difference": 0.626, "mean_absolute_difference_as_percent_of_the_mean_size": 16.1, "mean_absolute_difference_in_changes_between_members_as_percent_of_their_mean_size": 9.3}, "BEEF-vdW against rev-vdW-DF2": {"on_each_member's_sign": {"agree": 102, "disagree": 0}, "on_each_pair's_order": {"agree": 4855, "disagree": 99, "too_close_to_tell": 197}, "mean_difference": 0.35, "mean_absolute_difference_as_percent_of_the_mean_size": 9.2, "mean_absolute_difference_in_changes_between_members_as_percent_of_their_mean_size": 12.4}, "r²SCAN+rVV10 against rev-vdW-DF2": {"on_each_member's_sign": {"agree": 102, "disagree": 0}, "on_each_pair's_order": {"agree": 4846, "disagree": 97, "too_close_to_tell": 208}, "mean_difference": 0.468, "mean_absolute_difference_as_percent_of_the_mean_size": 12.0, "mean_absolute_difference_in_changes_between_members_as_percent_of_their_mean_size": 15.8}}}, {"quantity": "the energy at the outer site over that at the inner, in eV", "methods_and_checks": ["Plane-wave PAW DFT in VASP 6.6.1, with its usual datasets at 450 eV. rev-vdW-DF2 made the structures, from the proposals of the learned potential PET-MAD. RPBE, BEEF-vdW and r²SCAN+rVV10 are single points on those, with all lengths scaled to each one's own lattice. The face is an ideal one, in a small cell with no other defect, and energies are electronic unless they say otherwise. The outer site is that element's outermost, and the inner one the deepest that was calculated on the same sublattice, each with its depth under the face's outermost atoms. B, C, N, O, P, S, the halogens, Ga, As, In and Sb are counted from their hydrides less H2, H from H2, Mn from its free atom, and the rest from their solids. Our check against measurements, mostly quoted ones, had only lone atoms in pure metals, with no halogen and only two on a lattice site. It added the interstitials' zero-point energies. For the deepest H's energy against the enthalpy of solution in the bulk, in 14 cases (H), rev-vdW-DF2 was off by a mean 0.11 eV (24% of their mean size), and by 21% in the changes between them, which met our mark. The first figure is 42% in RPBE, 52% in BEEF-vdW and 23% in r²SCAN+rVV10. For the face's state against the deepest, beside the enthalpy of segregation, in 15 cases (C, S, Si and H), rev-vdW-DF2 was off by a mean 0.29 eV (23% of their mean size), and by 56% in the changes between them, which missed our mark. The first figure is 25% in RPBE, 25% in BEEF-vdW and 30% in r²SCAN+rVV10. Those on a lattice site were off by 0.70 eV (50%) and 0.75 eV (79%), against measurements that we had marked beforehand as weak."], "members": [{"member": "Al at 0.0 and 4.1 Å in CoAl(110)", "note": "At 0.0 Å the guest lies 1.9 Å off the site, beside or over the vacancy, rather than in it.", "rev-vdW-DF2": -3.98, "RPBE": -4.3, "BEEF-vdW": -4.37, "r²SCAN+rVV10": -4.71}, {"member": "Al at 0.0 and 4.2 Å in RuAl(110)", "note": "At 0.0 Å the guest lies 1.8 Å off the site, beside or over the vacancy, rather than in it.", "rev-vdW-DF2": -3.33, "RPBE": -3.64, "BEEF-vdW": -3.65, "r²SCAN+rVV10": -3.73}, {"member": "Al at 0.0 and 4.3 Å in RhAl(110)", "note": "At 0.0 Å the guest lies 1.8 Å off the site, beside or over the vacancy, rather than in it.", "rev-vdW-DF2": -4.4, "RPBE": -4.74, "BEEF-vdW": -4.71, "r²SCAN+rVV10": -5.2}, {"member": "Al at 0.0 and 4.4 Å in IrAl(110)", "note": "At 0.0 Å the guest lies 1.7 Å off the site, beside or over the vacancy, rather than in it.", "rev-vdW-DF2": -4.9, "RPBE": -5.29, "BEEF-vdW": -5.34, "r²SCAN+rVV10": -5.85}, {"member": "Al at 0.0 and 5.3 Å in Al₃Ta(110)", "note": "At 0.0 Å the guest lies 1.9 Å off the site, beside or over the vacancy, rather than in it.", "rev-vdW-DF2": -3.75, "RPBE": -4.07, "BEEF-vdW": -4.11, "r²SCAN+rVV10": -4.3}, {"member": "Al at 0.0 and 5.4 Å in Al₃Ti(110)", "note": "At 0.0 Å the guest lies 1.9 Å off the site, beside or over the vacancy, rather than in it.", "rev-vdW-DF2": -2.56, "RPBE": -2.95, "BEEF-vdW": -2.91, "r²SCAN+rVV10": -2.97}, {"member": "Al at 0.0 and 5.5 Å in γ-TiAl(110)", "note": "At 0.0 Å the guest lies 2.2 Å off the site, beside or over the vacancy, rather than in it.", "rev-vdW-DF2": -2.65, "RPBE": -2.9, "BEEF-vdW": -2.93, "r²SCAN+rVV10": -3.02}, {"member": "Al at 0.0 and 5.8 Å in RuAl(100)", "note": "The state at 0.0 Å isn't the lowest that was found. A structure with the guest over 2.4 Å from the site lies 1.57 eV lower, in rev-vdW-DF2 on the structures' mesh, and such structures weren't sought for themselves.", "rev-vdW-DF2": -2.59, "RPBE": -2.73, "BEEF-vdW": -2.75, "r²SCAN+rVV10": -2.85}, {"member": "Co at 0.0 and 3.8 Å in CoSi₂(110)", "note": "At 0.0 Å the guest lies 2.4 Å off the site, beside or over the vacancy, rather than in it. The state at 1.9 Å isn't the lowest that was found. A structure with the guest over 2.4 Å from the site lies 2.92 eV lower, in rev-vdW-DF2 on the structures' mesh, and such structures weren't sought for themselves.", "rev-vdW-DF2": -3.59, "RPBE": -3.64, "BEEF-vdW": -3.79, "r²SCAN+rVV10": -3.92}, {"member": "Co at 0.2 and 4.1 Å in CoAl(110)", "note": "At 0.2 Å the guest lies 2.3 Å off the site, beside or over the vacancy, rather than in it.", "rev-vdW-DF2": -5.85, "RPBE": -5.9, "BEEF-vdW": -5.99, "r²SCAN+rVV10": -6.7}, {"member": "Co at 0.7 and 3.8 Å in CoSi₂(111)", "note": "The state at 0.7 Å isn't the lowest that was found. A structure with the guest over 2.4 Å from the site lies 2.14 eV lower, in rev-vdW-DF2 on the structures' mesh, and such structures weren't sought for themselves.", "rev-vdW-DF2": -0.88, "RPBE": -0.88, "BEEF-vdW": -1.04, "r²SCAN+rVV10": -0.83}, {"member": "Ir at 0.0 and 4.6 Å in Ir(211)", "note": "At 0.0 Å the guest lies 2.3 Å off the site, beside or over the vacancy, rather than in it. The state at 2.2 Å isn't the lowest that was found. A structure with the guest over 2.4 Å from the site lies 4.69 eV lower, in rev-vdW-DF2 on the structures' mesh, and such structures weren't sought for themselves.", "rev-vdW-DF2": -5.76, "RPBE": -5.96, "BEEF-vdW": -5.84, "r²SCAN+rVV10": -6.22}, {"member": "Mo at 0.0 and 4.0 Å in Mo(321)", "note": "At 0.0 Å the guest lies 2.0 Å off the site, beside or over the vacancy, rather than in it. The state at 0.7 Å may be a magnet, as its test with spin gave no usable energy. The state at 0.7 Å isn't the lowest that was found. A structure with the guest over 2.4 Å from the site lies 0.03 eV lower, in rev-vdW-DF2 on the structures' mesh, and such structures weren't sought for themselves.", "rev-vdW-DF2": -5.57, "RPBE": -5.88, "BEEF-vdW": -5.88, "r²SCAN+rVV10": -6.23}, {"member": "Mo at 0.0 and 4.4 Å in Mo(110)", "note": "At 0.0 Å the guest lies 2.0 Å off the site, beside or over the vacancy, rather than in it.", "rev-vdW-DF2": -4.48, "RPBE": -4.8, "BEEF-vdW": -4.79, "r²SCAN+rVV10": -5.06}, {"member": "Mo at 0.0 and 4.6 Å in Mo(100)", "note": "At 0.0 Å the guest lies 1.4 Å off the site, beside or over the vacancy, rather than in it. The state at 0.0 Å may be a magnet, as its test with spin gave no usable energy. The state at 0.0 Å isn't the lowest that was found. A structure with the guest over 2.4 Å from the site lies 0.72 eV lower, in rev-vdW-DF2 on the structures' mesh, and such structures weren't sought for themselves.", "rev-vdW-DF2": -5.1, "RPBE": -5.29, "BEEF-vdW": -5.33, "r²SCAN+rVV10": -5.63}, {"member": "Mo at 0.0 and 5.2 Å in Mo(111)", "note": "At 0.0 Å the guest lies 1.6 Å off the site, beside or over the vacancy, rather than in it. The state at 0.0 Å may be a magnet, as its test with spin gave no usable energy. The state at 0.0 Å isn't the lowest that was found. A structure with the guest over 2.4 Å from the site lies 0.67 eV lower, in rev-vdW-DF2 on the structures' mesh, and such structures weren't sought for themselves.", "rev-vdW-DF2": -5.13, "RPBE": -5.32, "BEEF-vdW": -5.39, "r²SCAN+rVV10": -5.68}, {"member": "Mo at 0.6 and 4.1 Å in Mo₃Si(110)", "note": "At 0.6 Å the guest lies 1.9 Å off the site, beside or over the vacancy, rather than in it. The state at 0.6 Å isn't the lowest that was found. A structure with the guest over 2.4 Å from the site lies 0.60 eV lower, in rev-vdW-DF2 on the structures' mesh, and such structures weren't sought for themselves. The state at 1.5 Å isn't the lowest that was found. A structure with the guest over 2.4 Å from the site lies 0.71 eV lower, in rev-vdW-DF2 on the structures' mesh, and such structures weren't sought for themselves. The state at 2.4 Å isn't the lowest that was found. A structure with one of the film's atoms moved by over 1.5 Å lies 1.25 eV lower, in rev-vdW-DF2 on the structures' mesh, and such structures weren't sought for themselves.", "rev-vdW-DF2": -2.9, "RPBE": -3.04, "BEEF-vdW": -3.07, "r²SCAN+rVV10": -3.15}, {"member": "Mo at 1.2 and 4.6 Å in hexagonal MoSi₂(10-11)", "note": "At 1.2 Å the guest lies 2.4 Å off the site, beside or over the vacancy, rather than in it. At 4.6 Å the guest lies 1.1 Å off the site, beside or over the vacancy, rather than in it. The state at 1.2 Å isn't the lowest that was found. A structure with the guest over 2.4 Å from the site lies 0.38 eV lower, in rev-vdW-DF2 on the structures' mesh, and such structures weren't sought for themselves. The state at 1.7 Å has one of the film's atoms 1.3 Å off its site, so its energy includes that rearrangement. The state at 1.7 Å isn't the lowest that was found. A structure with one of the film's atoms moved by over 1.5 Å lies 0.61 eV lower, in rev-vdW-DF2 on the structures' mesh, and such structures weren't sought for themselves. The state at 2.4 Å isn't the lowest that was found. A structure with one of the film's atoms moved by over 1.5 Å lies 4.12 eV lower, in rev-vdW-DF2 on the structures' mesh, and such structures weren't sought for themselves. The state at 4.6 Å has one of the film's atoms 1.5 Å off its site, so its energy includes that rearrangement.", "rev-vdW-DF2": -3.86, "RPBE": -4.21, "BEEF-vdW": -4.32, "r²SCAN+rVV10": -4.24}, {"member": "N at 0.0 and 4.3 Å in TiN(100)", "note": "At 0.0 Å the guest lies 1.5 Å off the site, beside or over the vacancy, rather than in it. The state at 0.0 Å may be a magnet, as its test with spin gave no usable energy.", "rev-vdW-DF2": -4.67, "RPBE": -4.73, "BEEF-vdW": -4.65, "r²SCAN+rVV10": -4.86}, {"member": "N at 0.0 and 4.8 Å in ε-TaN(10-11)", "note": "At 0.0 Å the guest lies 1.7 Å off the site, beside or over the vacancy, rather than in it. The state at 0.0 Å isn't the lowest that was found. A structure with the guest over 2.4 Å from the site lies 0.06 eV lower, in rev-vdW-DF2 on the structures' mesh, and such structures weren't sought for themselves. The state at 0.8 Å isn't the lowest that was found. A structure with the guest over 2.4 Å from the site lies 0.25 eV lower, in rev-vdW-DF2 on the structures' mesh, and such structures weren't sought for themselves. The state at 2.4 Å isn't the lowest that was found. A structure with the guest over 2.4 Å from the site lies 5.33 eV lower, in rev-vdW-DF2 on the structures' mesh, and such structures weren't sought for themselves.", "rev-vdW-DF2": -5.71, "RPBE": -5.77, "BEEF-vdW": -5.82, "r²SCAN+rVV10": -5.98}, {"member": "Ni at 0.0 and 4.0 Å in Ni(111)", "note": "At 0.0 Å the guest lies 2.3 Å off the site, beside or over the vacancy, rather than in it. The state at 0.0 Å isn't the lowest that was found. A structure with the guest over 2.4 Å from the site lies 0.06 eV lower, in rev-vdW-DF2 on the structures' mesh, and such structures weren't sought for themselves.", "rev-vdW-DF2": -3.31, "RPBE": -3.52, "BEEF-vdW": -3.47, "r²SCAN+rVV10": -3.68}, {"member": "Ni at 0.0 and 4.4 Å in δ-Ni₂Si(100)", "note": "At 0.0 Å the guest lies 2.3 Å off the site, beside or over the vacancy, rather than in it. The clean slab may be a magnet, as its test with spin gave no usable energy. The state at 0.0 Å isn't the lowest that was found. A structure with the guest over 2.4 Å from the site lies 0.18 eV lower, in rev-vdW-DF2 on the structures' mesh, and such structures weren't sought for themselves. The state at 4.4 Å isn't the lowest that was found. A structure with one of the film's atoms moved by over 1.5 Å lies 0.86 eV lower, in rev-vdW-DF2 on the structures' mesh, and such structures weren't sought for themselves.", "rev-vdW-DF2": -5.36, "RPBE": -5.52, "BEEF-vdW": -5.59, "r²SCAN+rVV10": -6.1}, {"member": "Ni at 0.2 and 4.2 Å in NiAl(110)", "note": "At 0.2 Å the guest lies 2.4 Å off the site, beside or over the vacancy, rather than in it.", "rev-vdW-DF2": -4.37, "RPBE": -4.47, "BEEF-vdW": -4.5, "r²SCAN+rVV10": -5.05}, {"member": "Ni at 1.4 and 4.3 Å in NiAl(100)", "note": "The clean slab may be a magnet, as its test with spin gave no usable energy. The state at 1.4 Å isn't the lowest that was found. A structure with the guest over 2.4 Å from the site lies 4.65 eV lower, in rev-vdW-DF2 on the structures' mesh, and such structures weren't sought for themselves.", "rev-vdW-DF2": -0.39, "RPBE": -0.35, "BEEF-vdW": -0.39, "r²SCAN+rVV10": -0.22}, {"member": "Pd at 0.0 and 4.5 Å in Pd(111)", "note": "At 0.0 Å the guest lies 2.1 Å off the site, beside or over the vacancy, rather than in it.", "rev-vdW-DF2": -2.17, "RPBE": -2.33, "BEEF-vdW": -2.11, "r²SCAN+rVV10": -2.35}, {"member": "Rh at 0.0 and 4.5 Å in Rh(211)", "note": "At 0.0 Å the guest lies 2.3 Å off the site, beside or over the vacancy, rather than in it. The state at 0.7 Å isn't the lowest that was found. A structure with the guest over 2.4 Å from the site lies 0.55 eV lower, in rev-vdW-DF2 on the structures' mesh, and such structures weren't sought for themselves. The state at 2.2 Å isn't the lowest that was found. A structure with the guest over 2.4 Å from the site lies 2.96 eV lower, in rev-vdW-DF2 on the structures' mesh, and such structures weren't sought for themselves.", "rev-vdW-DF2": -4.62, "RPBE": -4.72, "BEEF-vdW": -4.55, "r²SCAN+rVV10": -4.95}, {"member": "Ru at 0.0 and 3.9 Å in Ru(10-15)", "note": "At 0.0 Å the guest lies 2.2 Å off the site, beside or over the vacancy, rather than in it. The state at 0.8 Å isn't the lowest that was found. A structure with the guest over 2.4 Å from the site lies 0.44 eV lower, in rev-vdW-DF2 on the structures' mesh, and such structures weren't sought for themselves. The state at 2.3 Å isn't the lowest that was found. A structure with the guest over 2.4 Å from the site lies 3.58 eV lower, in rev-vdW-DF2 on the structures' mesh, and such structures weren't sought for themselves.", "rev-vdW-DF2": -5.47, "RPBE": -5.62, "BEEF-vdW": -5.55, "r²SCAN+rVV10": -5.85}, {"member": "Ru at 0.0 and 4.2 Å in Ru(0001)", "note": "At 0.0 Å the guest lies 2.2 Å off the site, beside or over the vacancy, rather than in it.", "rev-vdW-DF2": -4.5, "RPBE": -4.69, "BEEF-vdW": -4.62, "r²SCAN+rVV10": -4.84}, {"member": "Ru at 0.0 and 4.6 Å in Ru(10-10)", "note": "At 0.0 Å the guest lies 2.1 Å off the site, beside or over the vacancy, rather than in it. The state at 0.0 Å isn't the lowest that was found. A structure with the guest over 2.4 Å from the site lies 0.10 eV lower, in rev-vdW-DF2 on the structures' mesh, and such structures weren't sought for themselves.", "rev-vdW-DF2": -4.91, "RPBE": -5.03, "BEEF-vdW": -4.99, "r²SCAN+rVV10": -5.24}, {"member": "Ru at 1.3 and 4.3 Å in RuAl(100)", "note": "The state at 1.3 Å isn't the lowest that was found. A structure with the guest over 2.4 Å from the site lies 3.99 eV lower, in rev-vdW-DF2 on the structures' mesh, and such structures weren't sought for themselves.", "rev-vdW-DF2": 0.41, "RPBE": 0.51, "BEEF-vdW": 0.49, "r²SCAN+rVV10": 0.63}, {"member": "Sc at 0.2 and 4.9 Å in Al₃Sc(111)", "note": "At 0.2 Å the guest lies 2.3 Å off the site, beside or over the vacancy, rather than in it. At 4.9 Å the guest lies 1.1 Å off the site, beside or over the vacancy, rather than in it.", "rev-vdW-DF2": -3.3, "RPBE": -3.46, "BEEF-vdW": -3.62, "r²SCAN+rVV10": -3.81}, {"member": "Si at 0.0 and 3.2 Å in Mo₃Si(110)", "note": "At 0.0 Å the guest lies 1.7 Å off the site, beside or over the vacancy, rather than in it.", "rev-vdW-DF2": -4.51, "RPBE": -4.85, "BEEF-vdW": -4.87, "r²SCAN+rVV10": -4.94}, {"member": "Si at 0.0 and 3.8 Å in CoSi₂(110)", "note": "At 0.0 Å the guest lies 1.3 Å off the site, beside or over the vacancy, rather than in it. The state at 0.0 Å isn't the lowest that was found. A structure with the guest over 2.4 Å from the site lies 0.16 eV lower, in rev-vdW-DF2 on the structures' mesh, and such structures weren't sought for themselves.", "rev-vdW-DF2": -2.76, "RPBE": -3.01, "BEEF-vdW": -3.05, "r²SCAN+rVV10": -3.17}, {"member": "Si at 0.0 and 4.1 Å in NbSi₂(10-12)", "note": "At 0.0 Å the guest lies 1.7 Å off the site, beside or over the vacancy, rather than in it.", "rev-vdW-DF2": -3.63, "RPBE": -4.02, "BEEF-vdW": -4.01, "r²SCAN+rVV10": -3.96}, {"member": "Si at 0.0 and 4.2 Å in CsCl-type RuSi(110)", "note": "At 0.0 Å the guest lies 2.0 Å off the site, beside or over the vacancy, rather than in it.", "rev-vdW-DF2": -4.0, "RPBE": -4.48, "BEEF-vdW": -4.46, "r²SCAN+rVV10": -4.73}, {"member": "Si at 0.0 and 4.2 Å in MnP-type RhSi(011)", "note": "At 0.0 Å the guest lies 1.7 Å off the site, beside or over the vacancy, rather than in it. The state at 0.0 Å isn't the lowest that was found. A structure with the guest over 2.4 Å from the site lies 0.07 eV lower, in rev-vdW-DF2 on the structures' mesh, and such structures weren't sought for themselves. The state at 1.4 Å isn't the lowest that was found. A structure with the guest over 2.4 Å from the site lies 1.28 eV lower, in rev-vdW-DF2 on the structures' mesh, and such structures weren't sought for themselves.", "rev-vdW-DF2": -2.41, "RPBE": -2.68, "BEEF-vdW": -2.67, "r²SCAN+rVV10": -2.62}, {"member": "Si at 0.0 and 4.2 Å in TaSi₂(10-12)", "note": "At 0.0 Å the guest lies 1.7 Å off the site, beside or over the vacancy, rather than in it. The state at 1.9 Å has one of the film's atoms 1.3 Å off its site, so its energy includes that rearrangement. The state at 1.9 Å isn't the lowest that was found. A structure with one of the film's atoms moved by over 1.5 Å lies 0.19 eV lower, in rev-vdW-DF2 on the structures' mesh, and such structures weren't sought for themselves.", "rev-vdW-DF2": -3.97, "RPBE": -4.34, "BEEF-vdW": -4.35, "r²SCAN+rVV10": -4.34}, {"member": "Si at 0.0 and 4.4 Å in C54-TiSi₂(111)", "note": "At 0.0 Å the guest lies 1.0 Å off the site, beside or over the vacancy, rather than in it.", "rev-vdW-DF2": -3.05, "RPBE": -3.3, "BEEF-vdW": -3.37, "r²SCAN+rVV10": -3.31}, {"member": "Si at 0.0 and 4.4 Å in CoSi(100)", "note": "At 0.0 Å the guest lies 1.4 Å off the site, beside or over the vacancy, rather than in it. The clean slab may be a magnet, as its test with spin gave no usable energy. The state at 4.4 Å may be a magnet, as its test with spin gave no usable energy.", "rev-vdW-DF2": -4.38, "RPBE": -4.61, "BEEF-vdW": -4.71, "r²SCAN+rVV10": -5.01}, {"member": "Si at 0.0 and 4.4 Å in tetragonal MoSi₂(112)", "note": "At 0.0 Å the guest lies 1.5 Å off the site, beside or over the vacancy, rather than in it. The state at 2.5 Å isn't the lowest that was found. A structure with one of the film's atoms moved by over 1.5 Å lies 0.04 eV lower, in rev-vdW-DF2 on the structures' mesh, and such structures weren't sought for themselves.", "rev-vdW-DF2": -3.8, "RPBE": -4.12, "BEEF-vdW": -4.17, "r²SCAN+rVV10": -4.2}, {"member": "Si at 0.0 and 4.4 Å in tetragonal WSi₂(112)", "note": "At 0.0 Å the guest lies 1.5 Å off the site, beside or over the vacancy, rather than in it. The state at 0.0 Å isn't the lowest that was found. A structure with the guest over 2.4 Å from the site lies 0.17 eV lower, in rev-vdW-DF2 on the structures' mesh, and such structures weren't sought for themselves. The state at 0.5 Å has a whole plane of the film shifted sideways by 0.3 Å, so its energy may depend on the slab's size. The state at 0.5 Å isn't the lowest that was found. A structure with the guest over 2.4 Å from the site lies 0.04 eV lower, in rev-vdW-DF2 on the structures' mesh, and such structures weren't sought for themselves. The state at 2.5 Å isn't the lowest that was found. A structure with one of the film's atoms moved by over 1.5 Å lies 2.01 eV lower, in rev-vdW-DF2 on the structures' mesh, and such structures weren't sought for themselves.", "rev-vdW-DF2": -4.27, "RPBE": -4.61, "BEEF-vdW": -4.68, "r²SCAN+rVV10": -4.71}, {"member": "Si at 0.0 and 4.5 Å in IrSi(011)", "note": "At 0.0 Å the guest lies 1.8 Å off the site, beside or over the vacancy, rather than in it. The state at 1.5 Å isn't the lowest that was found. A structure with the guest over 2.4 Å from the site lies 1.69 eV lower, in rev-vdW-DF2 on the structures' mesh, and such structures weren't sought for themselves. The state at 2.7 Å has a whole plane of the film shifted sideways by 0.3 Å, so its energy may depend on the slab's size. The state at 4.5 Å has a whole plane of the film shifted sideways by 0.3 Å, so its energy may depend on the slab's size.", "rev-vdW-DF2": -2.83, "RPBE": -3.05, "BEEF-vdW": -3.12, "r²SCAN+rVV10": -3.14}, {"member": "Si at 0.0 and 4.5 Å in hexagonal MoSi₂(10-11)", "note": "At 0.0 Å the guest lies 2.2 Å off the site, beside or over the vacancy, rather than in it. The state at 0.0 Å isn't the lowest that was found. A structure with the guest over 2.4 Å from the site lies 0.04 eV lower, in rev-vdW-DF2 on the structures' mesh, and such structures weren't sought for themselves.", "rev-vdW-DF2": -4.28, "RPBE": -4.73, "BEEF-vdW": -4.74, "r²SCAN+rVV10": -4.82}, {"member": "Si at 0.0 and 4.5 Å in tetragonal MoSi₂(110)", "note": "At 0.0 Å the guest lies 2.0 Å off the site, beside or over the vacancy, rather than in it.", "rev-vdW-DF2": -4.0, "RPBE": -4.44, "BEEF-vdW": -4.51, "r²SCAN+rVV10": -4.6}, {"member": "Si at 0.0 and 4.6 Å in C54-TiSi₂(131)", "note": "At 0.0 Å the guest lies 2.2 Å off the site, beside or over the vacancy, rather than in it. The state at 0.5 Å isn't the lowest that was found. A structure with the guest over 2.4 Å from the site lies 0.77 eV lower, in rev-vdW-DF2 on the structures' mesh, and such structures weren't sought for themselves.", "rev-vdW-DF2": -3.17, "RPBE": -3.56, "BEEF-vdW": -3.59, "r²SCAN+rVV10": -3.5}, {"member": "Si at 0.0 and 4.6 Å in NiSi₂(111)", "note": "At 0.0 Å the guest lies 1.1 Å off the site, beside or over the vacancy, rather than in it. The state at 0.0 Å isn't the lowest that was found. A structure with the guest over 2.4 Å from the site lies 0.50 eV lower, in rev-vdW-DF2 on the structures' mesh, and such structures weren't sought for themselves. The state at 1.4 Å isn't the lowest that was found. A structure with the guest over 2.4 Å from the site lies 2.61 eV lower, in rev-vdW-DF2 on the structures' mesh, and such structures weren't sought for themselves.", "rev-vdW-DF2": -2.62, "RPBE": -2.83, "BEEF-vdW": -2.88, "r²SCAN+rVV10": -3.13}, {"member": "Si at 0.0 and 4.9 Å in NiSi(111)", "note": "The state at 0.0 Å isn't the lowest that was found. A structure with the guest over 2.4 Å from the site lies 0.34 eV lower, in rev-vdW-DF2 on the structures' mesh, and such structures weren't sought for themselves.", "rev-vdW-DF2": -2.67, "RPBE": -2.82, "BEEF-vdW": -2.85, "r²SCAN+rVV10": -2.91}, {"member": "Si at 0.0 and 5.0 Å in NiSi(010)", "note": "At 0.0 Å the guest lies 1.7 Å off the site, beside or over the vacancy, rather than in it.", "rev-vdW-DF2": -3.53, "RPBE": -3.9, "BEEF-vdW": -3.84, "r²SCAN+rVV10": -3.92}, {"member": "Si at 0.0 and 5.1 Å in PtSi(011)", "note": "At 0.0 Å the guest lies 2.0 Å off the site, beside or over the vacancy, rather than in it. The state at 0.0 Å isn't the lowest that was found. A structure with the guest over 2.4 Å from the site lies 0.88 eV lower, in rev-vdW-DF2 on the structures' mesh, and such structures weren't sought for themselves. The state at 1.9 Å isn't the lowest that was found. A structure with one of the film's atoms moved by over 1.5 Å lies 3.68 eV lower, in rev-vdW-DF2 on the structures' mesh, and such structures weren't sought for themselves.", "rev-vdW-DF2": -3.07, "RPBE": -3.24, "BEEF-vdW": -3.11, "r²SCAN+rVV10": -3.38}, {"member": "Si at 0.0 and 5.1 Å in Ti₅Si₃(0001)", "note": "The state at 0.0 Å isn't the lowest that was found. A structure with the guest over 2.4 Å from the site lies 0.35 eV lower, in rev-vdW-DF2 on the structures' mesh, and such structures weren't sought for themselves.", "rev-vdW-DF2": -2.61, "RPBE": -2.9, "BEEF-vdW": -2.91, "r²SCAN+rVV10": -2.77}, {"member": "Si at 0.0 and 5.4 Å in C49-TiSi₂(021)", "note": "At 0.0 Å the guest lies 1.7 Å off the site, beside or over the vacancy, rather than in it.", "rev-vdW-DF2": -4.04, "RPBE": -4.3, "BEEF-vdW": -4.35, "r²SCAN+rVV10": -4.45}, {"member": "Si at 0.0 and 5.6 Å in ZrSi₂(021)", "note": "At 0.0 Å the guest lies 1.9 Å off the site, beside or over the vacancy, rather than in it.", "rev-vdW-DF2": -3.72, "RPBE": -3.98, "BEEF-vdW": -3.98, "r²SCAN+rVV10": -4.04}, {"member": "Si at 0.0 and 6.1 Å in CoSi₂(111)", "note": "The state at 1.5 Å isn't the lowest that was found. A structure with the guest over 2.4 Å from the site lies 1.88 eV lower, in rev-vdW-DF2 on the structures' mesh, and such structures weren't sought for themselves.", "rev-vdW-DF2": -2.77, "RPBE": -2.98, "BEEF-vdW": -3.07, "r²SCAN+rVV10": -3.35}, {"member": "Si at 0.4 and 5.4 Å in ScSi(010)", "note": "At 0.4 Å the guest lies 1.7 Å off the site, beside or over the vacancy, rather than in it. The state at 2.1 Å may be a magnet, as its test with spin gave no usable energy. The state at 5.4 Å may be a magnet, as its test with spin gave no usable energy.", "rev-vdW-DF2": -2.01, "RPBE": -2.26, "BEEF-vdW": -2.28, "r²SCAN+rVV10": -2.16}, {"member": "Si at 0.6 and 3.5 Å in δ-Ni₂Si(100)", "note": "At 0.6 Å the guest lies 1.3 Å off the site, beside or over the vacancy, rather than in it. The clean slab may be a magnet, as its test with spin gave no usable energy. The state at 3.5 Å isn't the lowest that was found. A structure with one of the film's atoms moved by over 1.5 Å lies 0.04 eV lower, in rev-vdW-DF2 on the structures' mesh, and such structures weren't sought for themselves.", "rev-vdW-DF2": -3.33, "RPBE": -3.44, "BEEF-vdW": -3.51, "r²SCAN+rVV10": -3.74}, {"member": "Ta at 0.0 and 4.6 Å in Ta(110)", "note": "At 0.0 Å the guest lies 2.1 Å off the site, beside or over the vacancy, rather than in it. At 4.6 Å the guest lies 0.8 Å off the site, beside or over the vacancy, rather than in it.", "rev-vdW-DF2": -3.37, "RPBE": -3.69, "BEEF-vdW": -3.73, "r²SCAN+rVV10": -3.73}, {"member": "Ta at 0.8 and 4.2 Å in TaSi₂(10-12)", "note": "At 0.8 Å the guest lies 1.7 Å off the site, beside or over the vacancy, rather than in it. At 4.2 Å the guest lies 1.0 Å off the site, beside or over the vacancy, rather than in it. The state at 0.8 Å isn't the lowest that was found. A structure with the guest over 2.4 Å from the site lies 1.02 eV lower, in rev-vdW-DF2 on the structures' mesh, and such structures weren't sought for themselves. The state at 3.3 Å has one of the film's atoms 1.4 Å off its site, so its energy includes that rearrangement. The state at 3.3 Å isn't the lowest that was found. A structure with one of the film's atoms moved by over 1.5 Å lies 1.74 eV lower, in rev-vdW-DF2 on the structures' mesh, and such structures weren't sought for themselves.", "rev-vdW-DF2": -3.54, "RPBE": -3.75, "BEEF-vdW": -3.96, "r²SCAN+rVV10": -3.99}, {"member": "Ti at 0.0 and 4.6 Å in C54-TiSi₂(131)", "note": "At 0.0 Å the guest lies 2.0 Å off the site, beside or over the vacancy, rather than in it. At 4.6 Å the guest lies 1.1 Å off the site, beside or over the vacancy, rather than in it. The state at 0.0 Å isn't the lowest that was found. A structure with the guest over 2.4 Å from the site lies 0.80 eV lower, in rev-vdW-DF2 on the structures' mesh, and such structures weren't sought for themselves. The state at 2.8 Å isn't the lowest that was found. A structure with one of the film's atoms moved by over 1.5 Å lies 2.21 eV lower, in rev-vdW-DF2 on the structures' mesh, and such structures weren't sought for themselves. The state at 4.6 Å has one of the film's atoms 1.3 Å off its site, so its energy includes that rearrangement. The state at 4.6 Å isn't the lowest that was found. A structure with one of the film's atoms moved by over 1.5 Å lies 0.20 eV lower, in rev-vdW-DF2 on the structures' mesh, and such structures weren't sought for themselves.", "rev-vdW-DF2": -4.55, "RPBE": -4.63, "BEEF-vdW": -4.81, "r²SCAN+rVV10": -4.78}, {"member": "Ti at 0.2 and 5.1 Å in Ti₅Si₃(0001)", "note": "At 0.2 Å the guest lies 2.3 Å off the site, beside or over the vacancy, rather than in it. At 5.1 Å the guest lies 2.0 Å off the site, beside or over the vacancy, rather than in it. The state at 5.1 Å wasn't fully relaxed, and has a force of 0.07 eV/Å.", "rev-vdW-DF2": -2.42, "RPBE": -2.76, "BEEF-vdW": -2.79, "r²SCAN+rVV10": -2.68}, {"member": "Ti at 1.3 and 4.0 Å in Al₃Ti(110)", "note": "At 1.3 Å the guest lies 2.4 Å off the site, beside or over the vacancy, rather than in it. At 4.0 Å the guest lies 1.7 Å off the site, beside or over the vacancy, rather than in it. The state at 1.3 Å isn't the lowest that was found. A structure with the guest over 2.4 Å from the site lies 0.59 eV lower, in rev-vdW-DF2 on the structures' mesh, and such structures weren't sought for themselves.", "rev-vdW-DF2": -1.43, "RPBE": -1.54, "BEEF-vdW": -1.62, "r²SCAN+rVV10": -1.57}, {"member": "W at 0.0 and 4.4 Å in W(110)", "note": "At 0.0 Å the guest lies 2.0 Å off the site, beside or over the vacancy, rather than in it.", "rev-vdW-DF2": -5.29, "RPBE": -5.61, "BEEF-vdW": -5.68, "r²SCAN+rVV10": -5.96}, {"member": "Zr at 1.1 and 4.6 Å in ZrSi₂(021)", "note": "At 1.1 Å the guest lies 1.3 Å off the site, beside or over the vacancy, rather than in it. At 4.6 Å the guest lies 1.0 Å off the site, beside or over the vacancy, rather than in it. The state at 1.1 Å isn't the lowest that was found. A structure with the guest over 2.4 Å from the site lies 3.42 eV lower, in rev-vdW-DF2 on the structures' mesh, and such structures weren't sought for themselves.", "rev-vdW-DF2": 0.32, "RPBE": 0.33, "BEEF-vdW": 0.24, "r²SCAN+rVV10": 0.34}], "agreement": {"margin": 0.05, "all methods": {"on_each_member's_sign": {"agree": 62, "disagree": 0}, "on_each_pair's_order": {"agree": 1743, "disagree": 67, "too_close_to_tell": 81}}, "RPBE against rev-vdW-DF2": {"on_each_member's_sign": {"agree": 62, "disagree": 0}, "on_each_pair's_order": {"agree": 1794, "disagree": 19, "too_close_to_tell": 78}, "mean_difference": -0.225, "mean_absolute_difference_as_percent_of_the_mean_size": 6.4, "mean_absolute_difference_in_changes_between_members_as_percent_of_their_mean_size": 9.6}, "BEEF-vdW against rev-vdW-DF2": {"on_each_member's_sign": {"agree": 62, "disagree": 0}, "on_each_pair's_order": {"agree": 1781, "disagree": 28, "too_close_to_tell": 82}, "mean_difference": -0.252, "mean_absolute_difference_as_percent_of_the_mean_size": 7.2, "mean_absolute_difference_in_changes_between_members_as_percent_of_their_mean_size": 10.6}, "r²SCAN+rVV10 against rev-vdW-DF2": {"on_each_member's_sign": {"agree": 62, "disagree": 0}, "on_each_pair's_order": {"agree": 1783, "disagree": 32, "too_close_to_tell": 76}, "mean_difference": -0.395, "mean_absolute_difference_as_percent_of_the_mean_size": 11.4, "mean_absolute_difference_in_changes_between_members_as_percent_of_their_mean_size": 16.4}}}]}